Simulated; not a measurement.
{"formula": "Sr3GeCl2", "space_group": "Immm", "property": "electric field gradients and quadrupole couplings", "method": {"name": "r²SCAN+rVV10", "program": "dft", "known_error": "In our tests on 74 crystals, 83 quadrupole couplings of various elements lay typically 10% from the measured ones, and within 25% four times in five, though small ones can be far off."}, "notes": ["The gradients are for atoms at rest. Vzz is the tensor's principal value of largest size. A coupling is the size of eQVzz/h, for the isotope's tabulated quadrupole moment Q (Stone, IAEA, INDC(NDS)-0833, 2021). A site's number counts its element's sites in the structure's order."], "caution": "The crystal's structure or ground state is in some doubt; see the notes after the results.", "values": {"sites": {"Sr1": {"Vzz_1e21_V_per_m2": -16.9, "asymmetry": 0.03, "isotope": "87Sr", "quadrupole_coupling_size_MHz": 125, "highest_NQR_line_MHz": 20.8}, "Sr2": {"Vzz_1e21_V_per_m2": -5.93, "asymmetry": 0.8, "isotope": "87Sr", "quadrupole_coupling_size_MHz": 43.7, "highest_NQR_line_MHz": 6.9}, "Ge": {"Vzz_1e21_V_per_m2": -3.72, "asymmetry": 0.49, "isotope": "73Ge", "quadrupole_coupling_size_MHz": 17.6, "highest_NQR_line_MHz": 2.88}, "Cl": {"Vzz_1e21_V_per_m2": 1.22, "asymmetry": 0.41, "Vzz_axis": "along a", "isotope": "35Cl", "quadrupole_coupling_size_MHz": 2.4, "highest_NQR_line_MHz": 1.23}}}, "structure": {"cell": {"a": 4.535, "b": 6.142, "c": 13.213}, "sites": [["Sr", "2a", 0, 0, 0], ["Sr", "4i", 0, 0, 0.3465], ["Ge", "2d", 0.5, 0, 0.5], ["Cl", "4j", 0.5, 0, 0.1732]], "relaxed_in": "r²SCAN+rVV10", "starting_structure": "a calculated one, made by putting other elements into a structure from the Materials Project or the Crystallography Open Database and relaxing it with the learned potential PET-OMat"}, "ground_state": {"method": "r²SCAN+rVV10", "program": "dft", "energy_above_hull_meV_per_atom": 32, "magnetic_order": "none"}, "notes_on_the_results": {"notes": ["By Löwdin's projections, Cl's p orbital along the axis of Vzz holds 1.81 electrons, and the two across it 1.82 each on average. These counts move charge from anions to cations, so they compare only between sites with like neighbours, and to about 0.03 electron. In our tests an imbalance of under 0.2 electron followed the gradient poorly.", "The remaining notes are on the crystal's structure and ground state.", "In r²SCAN+rVV10, a gap as narrow as this crystal's is often half the real one, or less."]}, "run_times": {"this_property": ["r²SCAN+rVV10 single point with electric field gradients, 2 runs (6 atoms): 15 s (1,125 k-points) and 21 s (2,560 k-points) on 16 vCPUs (Intel Xeon).", "r²SCAN+rVV10 single point (6 atoms, 480 k-points): 24 s on 4 vCPUs (Intel Xeon).", "Together these used 11 vCPU-minutes."]}}